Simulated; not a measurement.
{"molecule": "Sc(MeCp)2", "what": "The cross section and rate for the ionisation of bis(methylcyclopentadienyl)scandium by electrons, with its polarisability, in the gas", "formula": "C12H14Sc", "ligands": {"MeCp": "methylcyclopentadienyl"}, "about": "Each species is calculated as one molecule in vacuum, in its lowest form found. Molecules are chosen to fill series, and some have never been made.", "series": ["The ions of M(MeCp)2, in the gas", "The ions of ScX2, in the gas", "The ions of Sc(MeCp)ₙ, in the gas"], "method": {"structure": "The lowest form found of the neutral, a doublet, from starts that the learned potential OrbMol-v2 proposed. It was relaxed in ωB97X-D3(BJ), in PySCF.", "cross_section": "The binary-encounter-Bethe (BEB) model of Kim and Rudd (Phys. Rev. A 50, 3954), a formula with no fitted constant, on the binding and kinetic energies of Hartree–Fock orbitals from PySCF 2.15.1. Those are in def2-TZVP. The level with the largest share (99%) of the orbital that ωB97X-D3(BJ)'s ion lacks is moved to ωB97M-V's vertical ionisation energy, as is any that lies above that, and the others keep Hartree–Fock's energies, which are often too deep. The rates depend strongly on those levels, so they're rougher than the peak. It's the total over all the ions that a collision gives, but leaves out excitation followed by autoionisation. Orbitals of like energies are listed together. Atoms beyond Ne have that basis uncontracted, and SBKJC core potentials, after Huo and Kim (Chem. Phys. Lett. 319, 576). Ionisation from those cores is left out.", "on_G₀W₀'s_levels": "The same sum, on ωB97X-D3(BJ)'s orbitals in that basis, with their binding energies from PySCF's G₀W₀ (density-fitted, by analytic continuation), and with no level moved. Each estimates a band of the photoelectron spectrum, without spin–orbit coupling, though beyond about 20 eV a real band often breaks up into satellites. Levels that DFT puts deeper than 40 eV only keep DFT's energies, and are marked so. A level's make-up is Löwdin's, in the free atoms' orbitals. Each spin has levels of its own, which only roughly stand for the ion's multiplets.", "dipole_and_polarisability": "ωB97M-V without its VV10 term, in PySCF, with all electrons in x2c-TZVPPall and diffuse functions. The polarisability is the electronic part alone, from the dipole in small static fields."}, "checks_against_measurements": ["On 1 measured peak cross section of a transition metal's compound, BEB on Hartree–Fock's levels is off by 0.30 Å² (2.0%), but that is too few to judge. BEB on G₀W₀'s levels is off by 9.7%.", "The rates, and the cross sections away from the peak, aren't checked.", "On 23 measured first photoelectron bands of transition metals' compounds (mostly closed shells), G₀W₀ is off by a mean of 0.25 eV (2.6%) and at most 0.7 eV, which passes the limit of 5% that was set beforehand. Their deeper levels aren't checked.", "On 16 measured polarisabilities (of hydrides, halides, three metallocenes and OsO4), ωB97M-V is off by a mean of 0.31 Å³ (3.6%), which passes the limit of 6% that was set beforehand, as do its trends. It had no case like this one, so this counts as unchecked."], "vertical_ionisation_energy_eV": {"ωB97M-V": 5.05, "PBE0-D3(BJ)": 5.04, "r²SCAN-D4": 5.08, "B2GP-PLYP-D3(BJ)": 4.88}, "Hartree–Fock_orbitals_[binding_eV,kinetic_eV,electrons]": [[6.4, 64.3, 1, "moved to the ionisation energy"], [8.2, 29.9, 2], [8.5, 29.6, 3], [8.7, 30.8, 2], [8.8, 30.4, 1], [13.2, 28.1, 2], [13.4, 35.7, 4], [13.8, 38.3, 4], [14.0, 26.4, 2], [14.5, 34.7, 8], [15.5, 27.1, 5], [15.5, 28.5, 1], [16.0, 23.7, 2], [18.2, 30.4, 4], [19.4, 33.0, 4], [20.0, 34.8, 4], [24.3, 39.3, 4], [25.8, 40.9, 4], [27.4, 37.7, 4], [31.5, 39.0, 4], [39.9, 56.0, 2], [41.6, 54.6, 3], [42.1, 55.8, 1], [68.4, 31.9, 2], [305.3, 435.9, 24]], "BEB_cross_section_Å²": {"8 eV": 0.55, "10 eV": 2.07, "12 eV": 3.9, "15 eV": 6.74, "20 eV": 13.0, "30 eV": 22.3, "50 eV": 29.8, "70 eV": 31.3, "100 eV": 30.3, "200 eV": 23.9, "500 eV": 14.0, "1000 eV": 8.46}, "its_peak": {"eV": 72, "Å²": 31.3}, "BEB_rate_coefficient_for_Maxwellian_electrons_m³_per_s": {"kT = 2 eV": {"value": 2.6e-15, "with_the_methods'_highest_and_lowest_ionisation_energies": [2.5e-15, 2.7e-15]}, "kT = 3 eV": {"value": 1.2e-14, "with_the_methods'_highest_and_lowest_ionisation_energies": [1.2e-14, 1.3e-14]}, "kT = 5 eV": {"value": 5.6e-14, "with_the_methods'_highest_and_lowest_ionisation_energies": [5.6e-14, 5.7e-14]}, "kT = 10 eV": {"value": 2.4e-13, "with_the_methods'_highest_and_lowest_ionisation_energies": [2.4e-13, 2.4e-13]}}, "on_G₀W₀'s_levels": {"G₀W₀_levels_[binding_eV,kinetic_eV,electrons,make-up]": [[4.7, 62.9, 1, "78% Sc 3d"], [8.1, 31.8, 2, "93% C 2p"], [8.3, 30.4, 2, "97% C 2p"], [8.4, 34.3, 2, "82% C 2p"], [8.6, 33.3, 2, "85% C 2p"], [12.1, 29.2, 2, "85% C 2p"], [12.2, 36.4, 4, "73% C 2p, 25% H 1s"], [12.5, 39.1, 4, "87% C 2p"], [13.0, 34.2, 6, "76% C 2p, 20% H 1s"], [13.2, 33.6, 4, "71% C 2p, 25% H 1s"], [14.4, 27.9, 6, "64% C 2p, 30% H 1s"], [14.6, 24.1, 2, "74% C 2p, 20% H 1s"], [16.4, 32.3, 4, "62% C 2p, 21% H 1s"], [17.3, 32.5, 4, "52% C 2p, 25% H 1s"], [17.7, 35.4, 4, "52% C 2p, 23% C 2s"], [21.1, 40.3, 4, "46% C 2s, 30% C 2p"], [22.0, 41.6, 4, "54% C 2s, 30% C 2p"], [23.6, 38.3, 4, "56% C 2s, 22% C 2p"], [26.4, 39.6, 4, "64% C 2s, 22% C 2p"], [35.3, 55.7, 2, "98% Sc 3p"], [36.3, 54.8, 4, "96% Sc 3p"], [59.3, 31.8, 2, "96% Sc 3s", "DFT's"], [279.4, 435.4, 24, "99% C 1s", "DFT's"]], "BEB_cross_section_Å²": {"8 eV": 0.735, "10 eV": 2.4, "12 eV": 4.24, "15 eV": 8.23, "20 eV": 15.7, "30 eV": 26.2, "50 eV": 34.2, "70 eV": 35.6, "100 eV": 34.2, "200 eV": 26.7, "500 eV": 15.5, "1000 eV": 9.37}, "its_peak": {"eV": 70, "Å²": 35.6}, "BEB_rate_coefficient_for_Maxwellian_electrons_m³_per_s": {"kT = 2 eV": 3.2e-15, "kT = 3 eV": 1.5e-14, "kT = 5 eV": 6.7e-14, "kT = 10 eV": 2.8e-13}, "agreement": "Its first level, at 4.66 eV, is 8% below ωB97M-V's vertical ionisation energy. Its peak is 14% above that on Hartree–Fock's levels, and its rate at kT = 3 eV is 21% above theirs."}, "in_ωB97M-V": {"dipole_moment_D": 0.39, "mean_polarisability_Å³": 24.3}, "atoms_in_ωB97X-D3(BJ)_Å": "Sc 0.000 0.000 0.000; C -0.258 -2.306 0.802; C -0.406 -2.361 -0.608; C 0.482 -3.107 -1.568; C -1.556 -1.597 -0.946; C -2.125 -1.079 0.257; C -1.313 -1.520 1.342; H 0.541 -2.785 1.370; H 0.572 -2.580 -2.531; H 0.078 -4.111 -1.778; H 1.494 -3.238 -1.157; H -1.950 -1.461 -1.955; H -3.047 -0.500 0.335; H -1.489 -1.324 2.401; C 2.326 0.701 0.227; C 2.059 0.731 -1.167; C 2.732 -0.107 -2.221; C 1.054 1.708 -1.387; C 0.705 2.293 -0.134; C 1.499 1.665 0.871; H 3.051 0.048 0.716; H 3.640 0.392 -2.599; H 2.069 -0.280 -3.082; H 3.036 -1.088 -1.824; H 0.636 1.975 -2.360; H -0.003 3.109 0.019; H 1.504 1.908 1.935", "run_times": ["ωB97X-D3(BJ) relaxations of a neutral species, with its vibrations, and its single points in four functionals and with spin–orbit coupling, and its ions at that structure, its Hartree–Fock orbitals and its dipole in small fields, in PySCF (27 atoms): 2,893 s on 16 vCPUs (AMD EPYC).", "ωB97X-D3(BJ) single points of a neutral and its cation, with the neutral's Hartree–Fock orbitals and G0W0 levels, in PySCF (27 atoms): 992 s on 16 vCPUs (Intel Xeon)."]}